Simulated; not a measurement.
{"formula": "Li3Cu4Ga2", "space_group": "P-3m1", "property": "Bader charges", "method": {"name": "r²SCAN, with Bader's analysis of the density", "program": "our DFT code", "known_error": "In our tests on over 100 crystals, our DFT code's and VASP's mean charges of an element differed by 0.01 e in the median, and by about 0.3 e at most, in perchlorates, where our DFT code's match a calculation with all the electrons."}, "notes": ["Sites are numbered by element in the order of the structure's list, and are given only where an element's atoms differ by 0.05 e or more.", "A Bader charge is not an oxidation state: in a salt it's usually smaller, and in an alloy it also counts how the atoms share the space.", "Our own script averages the atoms' charges, and gives any maximum of the density on a bond between two like atoms of a non-metal or metalloid to those atoms.", "Electrons between the atoms, as in an electride, count as an atom's unless the density has a maximum there."], "structure": {"cell": {"a": 4.119, "c": 7.686}, "sites": [["Li", "1a", 0, 0, 0], ["Li", "2d", "1/3", "2/3", 0.4397], ["Cu", "2c", 0, 0, 0.3296], ["Cu", "2d", "1/3", "2/3", 0.1123], ["Ga", "2d", "1/3", "2/3", 0.7845]], "relaxed_in": "r²SCAN", "starting_structure": "a calculated one from the Alexandria database"}, "values": {"mean_charges_e": {"Li": 0.84, "Cu": -0.5, "Ga": -0.26}, "charges_of_unlike_sites_e": {"Cu1": -0.62, "Cu2": -0.38}, "mean_basin_volumes_Å3": {"Li": 3.2, "Cu": 17.0, "Ga": 17.6}}, "ground_state": {"method": "r²SCAN", "program": "our DFT code", "energy_above_hull_meV_per_atom": 24, "magnetic_order": "none"}, "run_times": {"this_property": ["Our DFT code, r²SCAN single point with Bader charges (9 atoms, 972 k-points): 38 s on 4 vCPUs (Intel Xeon)."]}}